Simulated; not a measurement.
{"formula": "CaSe", "space_group": "Fm-3m", "property": "phonon spectrum", "method": {"name": "harmonic phonons by finite displacements in r²SCAN+rVV10", "program": "The DFT code for the forces and phonopy 4.13 for the interpolation, with our own scripts for the force constants and sums", "known_error": "In our tests of r²SCAN on insulators without moments, the highest optical frequency at Γ, without any longitudinal shift, was typically 1.3% from the measured one (91 crystals) and the entropy at 298 K 1.2% (62), with nine in ten within about 6 and 4%, but one soft polar mode was 30% too low."}, "notes": ["The force constants are from frozen waves at 11 distinct wavevectors, on a superlattice that is at least 20 Å across.", "The LO–TO splitting is from Born charges and ε∞ found by perturbation theory with r²SCAN.", "The optical frequencies at Γ are without the shift of the longitudinal modes.", "The sums over the modes are given whether or not the crystal survives to each temperature, and leave out anharmonicity and thermal expansion.", "An instability between the calculated wavevectors could be missed, as could a weak one to a uniform strain.", "The Debye temperature is that of a Debye spectrum with the same mean frequency, and can lie far from the usual one, which rests on the sound waves.", "The dispersion's lines are in the reciprocal axes of the conventional cell, and run from Γ up to the wave that doubles the primitive cell. A point with * is interpolated, which is least sure for the lowest branches, and can make a real mode imaginary. At ζ = 0 the longitudinal modes have their shift for that direction.", "The remaining notes are on the crystal's structure and ground state.", "The gap in r²SCAN+rVV10 is typically 20 to 30% too narrow, by our tests."], "structure": {"cell": {"a": 5.908}, "sites": [["Ca", "4a", 0, 0, 0], ["Se", "4b", 0.5, 0.5, 0.5]], "relaxed_in": "r²SCAN+rVV10", "starting_structure": "a measured one from the Crystallography Open Database"}, "values": {"has_imaginary_modes": false, "highest_frequency_cm-1": 269, "optical_frequencies_at_gamma_cm-1": [186, 186, 186], "highest_longitudinal_frequency_at_gamma_cm-1": 269, "frequencies_at_zone_boundary_cm-1": {"X": [86, 86, 128, 192, 192, 203], "L": [124, 124, 159, 159, 163, 260]}, "dispersion_cm-1": {"(ζ, 0, 0)": {"ζ = 0": [0, 0, 0, 186, 186, 269], "ζ = 1/4*": [37, 37, 77, 187, 187, 258], "ζ = 1/2": [65, 65, 137, 189, 189, 219], "ζ = 3/4*": [81, 81, 147, 191, 191, 196], "ζ = 1": [86, 86, 128, 192, 192, 203]}, "(ζ, ζ, 0)": {"ζ = 0": [0, 0, 0, 186, 186, 269], "ζ = 1/4": [54, 71, 95, 177, 188, 260], "ζ = 1/2": [96, 123, 151, 158, 194, 231], "ζ = 3/4": [106, 121, 130, 179, 201, 206], "ζ = 1": [86, 86, 128, 192, 192, 203]}, "(ζ, ζ, ζ)": {"ζ = 0": [0, 0, 0, 186, 186, 269], "ζ = 1/8*": [41, 41, 59, 184, 184, 267], "ζ = 1/4*": [78, 78, 112, 178, 178, 264], "ζ = 3/8*": [109, 109, 149, 167, 167, 262], "ζ = 1/2": [124, 124, 159, 159, 163, 260]}}, "density_of_states": {"bin_width_cm-1": 20, "percent_of_modes": [0, 0, 1, 4, 9, 13, 13, 9, 13, 20, 7, 5, 4, 1]}, "mean_frequency_cm-1": 155, "mean_frequency_by_element_cm-1": {"Ca": 179, "Se": 131}, "debye_temperature_of_the_mean_frequency_K": 297, "widest_gap_cm-1": 0, "zero_point_energy_meV_per_atom": 28.8, "vibrational_free_energy_meV_per_atom": {"50 K": 28, "100 K": 25, "200 K": 5, "298 K": -25, "600 K": -162, "1000 K": -403}, "vibrational_entropy_J_per_K_mol_atoms": {"50 K": 3.0, "100 K": 11.3, "200 K": 25.1, "298 K": 34.3, "600 K": 51.3, "1000 K": 63.9}, "isochoric_heat_capacity_J_per_K_mol_atoms": {"50 K": 7.2, "100 K": 16.7, "200 K": 22.3, "298 K": 23.7, "600 K": 24.6, "1000 K": 24.8}, "isochoric_specific_heat_at_298_K_J_per_g_K": 0.398, "mean_on_site_force_constant_N_per_m": {"Ca": 81, "Se": 87}, "rms_displacement_along_one_axis_at_298_K_Å": {"Ca": 0.095, "Se": 0.089}, "rms_displacement_along_one_axis_at_0_K_Å": {"Ca": 0.051, "Se": 0.043}}, "measured": ["The measured highest infrared-active phonon that isn't an LO mode is 168 cm⁻¹, by infrared reflection, on a single crystal (quoted by Rakesh Roshan et al., arXiv:2110.13857, 2021).", "A measured frequency includes anharmonicity, which a harmonic one leaves out, and a mode that the measurement doesn't see can lie higher.", "Measured: heat capacity 11.5 cal/(mol K), or 24.1 J/(K·mol of atoms) (298.15 K).", "Measured: heat capacity 48.1 J/(mol K) (B1, 298.15 K).", "Measured: highest zone-centre phonon 168 cm⁻¹ (single crystal, infrared reflection).", "Measured: standard entropy 69.9 J/(mol K) (B1, 298 K).", "Measured: standard entropy 67 J/(mol K) (single crystal, 298 K).", "Measured: zone-centre LO phonon 220 cm⁻¹."], "ground_state": {"method": "r²SCAN+rVV10", "program": "dft", "energy_above_hull_meV_per_atom": 0, "magnetic_order": "none"}, "notes_on_the_results": {"notes": ["The zone's boundary is listed only where a wave doubles the cell. The softest mode there has 70% of its kinetic energy on Se and 30% on Ca, and moves the atoms mostly across the wavevector.", "The spectrum has no gap wider than 6 cm⁻¹."]}, "run_times": {"this_property": ["r²SCAN+rVV10 single point, 6 runs: from 6 s (2 atoms, 8×8×8 k-mesh) to 20 s (4 atoms, 256 k-points) on 4 vCPUs (AMD EPYC), summing to 84 s.", "r²SCAN+rVV10 single point, 11 runs: from 9 s (8 atoms, 128 k-points) to 25 s (16 atoms, 64 k-points) on 16 vCPUs (AMD EPYC), summing to 3.0 min.", "r²SCAN DFPT permittivity and Born charges with their ground state (2 atoms, 6×6×6 k-mesh, further k-points of its own for the field's response): 8 s on 4 vCPUs (AMD EPYC).", "phonopy, phonon spectrum and thermal properties from given force constants (2 atoms): 2 s on 4 vCPUs (AMD EPYC).", "phonopy, phonon density of states from given force constants (2 atoms): 4 s on 4 vCPUs (AMD EPYC).", "phonopy, phonon dispersion from given force constants (2 atoms): 2 s on 4 vCPUs (AMD EPYC).", "Together these used 54 vCPU-minutes."]}}